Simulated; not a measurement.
{"formula": "TlCuSbBr6", "space_group": "C2", "property": "electric field gradients and quadrupole couplings", "method": {"name": "r²SCAN+U+rVV10 (U = 3 eV on Cu)", "program": "dft", "known_error": "In our tests on 74 crystals, none a known magnet or with a U, 83 quadrupole couplings lay typically 10% from the measured ones, but small ones can be far off, and in four salts with nearly degenerate d orbitals Fe's Mössbauer splittings were mostly 1.6 to 3 times too large."}, "notes": ["The gradients are for atoms at rest. Vzz is the tensor's principal value of largest size. A coupling is the size of eQVzz/h, for the isotope's tabulated quadrupole moment Q (Stone, IAEA, INDC(NDS)-0833, 2021). A site's number counts its element's sites in the structure's order.", "Spin–orbit coupling is left out, which can move the gradients at and beside Tl and Sb. In our tests it moved some heavy elements' by next to nothing, and Bi's in Bi₂Se₃ by over half.", "We haven't compared a gradient at Tl with measurement, so the known error doesn't cover it.", "The gradients are those of the magnetic state, whose order, uneven filling of the orbitals or slight distortion can give a site a gradient or an asymmetry that the structure's symmetry forbids. Where it makes a site's atoms differ, the largest is given. An NQR line leaves out the hyperfine field of that order, which would split it.", "The remaining notes are on the crystal's structure and ground state.", "In our tests on five chlorides and bromides, the gap in r²SCAN with a U was up to 1.5 eV too narrow.", "r²SCAN+U+rVV10 can choose the wrong magnetic order, or give one to a crystal that really has none.", "Where Cu is beyond divalent, the gap and the moments can be false: r²SCAN with a U gave both to LaCuO₃, whose films are paramagnetic metals (Wang et al., arXiv:2504.07369, 2025)."], "caution": "Some of these results are doubtful; see the notes after them.", "values": {"sites": {"Tl": {"Vzz_1e21_V_per_m2": -2.04, "asymmetry": 0.79}, "Cu": {"Vzz_1e21_V_per_m2": -11.0, "asymmetry": 0.02, "Vzz_axis": "at 85° to its shortest bond (to Br)", "isotope": "63Cu", "quadrupole_coupling_size_MHz": 58.3, "highest_NQR_line_MHz": 29.1}, "Sb": {"Vzz_1e21_V_per_m2": 5.84, "asymmetry": 0.04, "isotope": "121Sb", "quadrupole_coupling_size_MHz": 76.6, "highest_NQR_line_MHz": 23.0}, "Br1": {"Vzz_1e21_V_per_m2": -23.1, "asymmetry": 0.92, "isotope": "79Br", "quadrupole_coupling_size_MHz": 173, "highest_NQR_line_MHz": 97.8}, "Br2": {"Vzz_1e21_V_per_m2": 29.3, "asymmetry": 0.29, "isotope": "79Br", "quadrupole_coupling_size_MHz": 219, "highest_NQR_line_MHz": 111}, "Br3": {"Vzz_1e21_V_per_m2": -30.0, "asymmetry": 0.39, "isotope": "79Br", "quadrupole_coupling_size_MHz": 224, "highest_NQR_line_MHz": 115}}}, "structure": {"cell": {"a": 7.25, "b": 11.826, "c": 6.898, "beta": 95.3}, "sites": [["Tl", "2a", 0, 0, 0], ["Cu", "2b", 0, 0.6801, 0.5], ["Sb", "2b", 0, 0.3371, 0.5], ["Br", "4c", 0.1242, 0.5367, 0.7309], ["Br", "4c", 0.1814, 0.1948, 0.7535], ["Br", "4c", 0.175, 0.8264, 0.6967]], "relaxed_in": "r²SCAN+U+rVV10 (U = 3 eV on Cu)", "starting_structure": "a calculated one from the Alexandria database"}, "ground_state": {"method": "r²SCAN+U+rVV10", "program": "dft", "energy_above_hull_meV_per_atom": 60, "magnetic_order": "antiferromagnetic"}, "notes_on_the_results": {"notes": ["By Löwdin's projections, Cu's d orbitals hold 9.54 electrons, and dxy + dx²−y² − (dxz + dyz)/2 − dz² is −0.42, with z along the axis of Vzz. These counts move charge from anions to cations, so they compare only between sites with like neighbours, and to about 0.03 electron. A positive imbalance makes Vzz more positive, but uneven p orbitals, which aren't counted, often outweigh it.", "Where the asymmetry is near 1, Vzz's sign and axis say little.", "The remaining notes are on the crystal's structure and ground state.", "The electrons with a U may settle in several states, and this is the lowest that a search found in this cell."]}, "run_times": {"this_property": ["r²SCAN+U+rVV10 single point with electric field gradients (18 atoms, 64 k-points, spin-polarised): 64 s on 16 vCPUs (Intel Xeon).", "r²SCAN+U+rVV10 single point (18 atoms, 64 k-points, spin-polarised): 73 s on 16 vCPUs (Intel Xeon).", "Together these used 37 vCPU-minutes."]}}